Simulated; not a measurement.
{"formula": "Nb5Mo3", "space_group": "P4/mmm", "property": "relaxed structure and formation energy", "method": {"name": "r²SCAN", "program": "dft", "known_error": "On alloys and other crystals with few anions or none in our tests, it missed measured formation enthalpies by 0.05 eV per atom and volumes by 1.5% on average. Its competing phases and elements may have used one too. Put on one zero, their energies agreed within 0.13 meV per atom in nine of ten, but about one magnetic run in fifty ended in another state."}, "notes": ["A learned potential took the relaxation's first steps, and DFT finished it. No distortion of lower symmetry was looked for, except any that an order of spins or orbitals brings, so the crystal may be unstable against one.", "The hull is built from a list of measured and predicted phases of these elements, in the same method. Most of those were relaxed by a learned potential and then loosely by DFT, which in a few left the potential's cell as it was.", "In our tests the cohesive energies of 22 transition metals missed by 0.4 eV per atom on average, and a compound carries its elements' errors in proportion.", "The states at the Fermi level are averaged over about 0.1 eV.", "A label such as Nb1 counts that element's sites, in the structure's order.", "The formation energy is relative to bcc Nb and bcc Mo.", "Our list of phases has no other structure of this formula, so none was compared."], "structure": {"cell": {"a": 3.232, "c": 13.038}, "sites": [["Nb", "1a", 0, 0, 0], ["Nb", "2g", 0, 0, 0.2435], ["Nb", "2h", 0.5, 0.5, 0.379], ["Mo", "1b", 0, 0, 0.5], ["Mo", "2h", 0.5, 0.5, 0.1246]], "relaxed_in": "r²SCAN", "before_relaxation": {"source": "a calculated one from the Open Quantum Materials Database", "space_group": "P4/mmm", "cell": {"a": 3.242, "c": 13.077}, "sites": [["Nb", "1a", 0, 0, 0], ["Nb", "2g", 0, 0, 0.2442], ["Nb", "2h", 0.5, 0.5, 0.3784], ["Mo", "1b", 0, 0, 0.5], ["Mo", "2h", 0.5, 0.5, 0.1246]]}}, "values": {"formation_energy_eV_per_atom": -0.11, "energy_above_hull_meV_per_atom": 0, "cohesive_energy_eV_per_atom": 6.24, "band_gap_eV": 0.0, "states_at_fermi_level_per_eV_per_atom": 0.7, "unenhanced_sommerfeld_coefficient_mJ_per_K2_per_mol_of_atoms": 1.64, "density_g_per_cm3": 9.17, "volume_Å3_per_atom": 17.02, "magnetic_order": "none", "dimensions_of_bonding": 3, "is_polar": false, "nearest_neighbours_Å": {"Nb–Mo": 2.76}, "neighbours": {"Nb1": "8 Mo at 2.80 Å and 6 Nb (2 at 3.18 and 4 at 3.23 Å)", "Nb2": "5 Mo (4 at 2.76 and 1 at 3.34 Å) and 9 Nb (4 at 2.89, 1 at 3.18 and 4 at 3.23 Å)", "Nb3": "5 Mo (4 at 2.78 and 1 at 3.32 Å) and 9 Nb (4 at 2.89, 1 at 3.16 and 4 at 3.23 Å)", "Mo1": "10 Nb (8 at 2.78 and 2 at 3.34 Å) and 4 Mo at 3.23 Å", "Mo2": "9 Nb (4 at 2.76, 4 at 2.80 and 1 at 3.32 Å) and 5 Mo (4 at 3.23 and 1 at 3.25 Å)"}, "lowest_mixture_of_other_formulas": [{"formula": "Nb3Mo2", "space_group": "I4/mmm", "share_of_atoms": 0.625, "formation_energy_eV_per_atom": -0.117, "structure_is_from": "Alexandria"}, {"formula": "Nb2Mo", "space_group": "I4/mmm", "share_of_atoms": 0.375, "formation_energy_eV_per_atom": -0.1, "structure_is_from": "Alexandria"}], "energy_above_that_mixture_meV_per_atom": 0}, "notes_on_the_results": {"notes": ["The relaxed crystal is itself among the listed phases, one from OQMD.", "No lower state came from starting with parallel or opposed spins."]}, "run_times": {"relaxation_and_ground_state": ["The learned potential PET-MAD, first guess at the structure, which DFT may not use (8 atoms): 12 s on 4 vCPUs (AMD EPYC).", "r²SCAN single point, 9 runs: from 6 s (8 atoms, 256 k-points, light settings) to 40 s (16 atoms, 128 k-points, spin-polarised, light settings) on 4 vCPUs (AMD EPYC), summing to 2.2 min.", "r²SCAN single point, 2 runs (16 atoms, 128 k-points, spin-polarised, light settings): 13 to 20 s each on 16 vCPUs (AMD EPYC).", "r²SCAN relaxation (8 atoms, 256 k-points, 6 steps): 15 s on 4 vCPUs (AMD EPYC).", "r²SCAN single point with band energies (8 atoms, 324 k-points, bands at 175 k-points): 16 s on 4 vCPUs (AMD EPYC).", "Together these used 20 vCPU-minutes."]}}